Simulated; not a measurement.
{"formula": "EuYbHg2Bi4", "space_group": "I4mm", "property": "electric field gradients and quadrupole couplings", "method": {"name": "r²SCAN+rVV10", "program": "dft", "known_error": "These runs use the DFT code's usual PAW data, as the ground state did."}, "notes": ["Spin–orbit coupling is left out, which can move the gradients at and beside Eu, Yb, Hg and Bi. In our tests it moved some heavy elements' by next to nothing, and Bi's in Bi₂Se₃ by over half.", "We haven't compared a gradient at Eu with measurement, so the known error doesn't cover it.", "We haven't compared a gradient at Hg with measurement, so the known error doesn't cover it.", "The gradients are those of the magnetic state, whose order, uneven filling of the orbitals or slight distortion can give a site a gradient or an asymmetry that the structure's symmetry forbids. Where it makes a site's atoms differ, the largest is given. An NQR line leaves out the hyperfine field of that order, which would split it.", "The remaining notes are on the crystal's structure and ground state.", "r²SCAN can make the volume of a compound of divalent Eu 5% too small. r²SCAN binds trivalent Yb too weakly, by about 0.6 eV for each Yb atom beyond its usual error, and divalent YbCl₂ by 0.4, in our tests against measurement."], "caution": "Some of these results are doubtful; see the notes after them.", "structure": {"cell": {"a": 4.781, "c": 19.501}, "sites": [["Eu", "2a", 0, 0, 0], ["Yb", "2a", 0, 0, 0.2508], ["Hg", "4b", 0, 0.5, 0.3729], ["Bi", "2a", 0, 0, 0.4819], ["Bi", "2a", 0, 0, 0.7665], ["Bi", "4b", 0, 0.5, 0.128]], "relaxed_in": "r²SCAN+rVV10", "starting_structure": "a calculated one from the Open Quantum Materials Database"}, "values": {"sites": {"Eu": {"Vzz_1e21_V_per_m2": 2.17, "asymmetry": 0.04, "isotope": "151Eu", "quadrupole_coupling_size_MHz": 47.4, "highest_NQR_line_MHz": 14.2}, "Yb": {"Vzz_1e21_V_per_m2": null}, "Hg": {"Vzz_1e21_V_per_m2": -7.55, "asymmetry": 0.07, "isotope": "201Hg", "quadrupole_coupling_size_MHz": 70.6, "highest_NQR_line_MHz": 35.3}, "Bi1": {"Vzz_1e21_V_per_m2": 65.6, "asymmetry": 0.01, "Vzz_axis": "along c", "isotope": "209Bi", "quadrupole_coupling_size_MHz": 669, "highest_NQR_line_MHz": 111}, "Bi2": {"Vzz_1e21_V_per_m2": 55.4, "asymmetry": 0.0, "Vzz_axis": "along c", "isotope": "209Bi", "quadrupole_coupling_size_MHz": 565, "highest_NQR_line_MHz": 94.1}, "Bi3": {"Vzz_1e21_V_per_m2": 60.2, "asymmetry": 0.52, "Vzz_axis": "at right angles to c", "isotope": "209Bi", "quadrupole_coupling_size_MHz": 614, "highest_NQR_line_MHz": 100}}}, "ground_state": {"method": "r²SCAN+rVV10", "program": "dft", "energy_above_hull_meV_per_atom": 16, "magnetic_order": "antiferromagnetic"}, "notes_on_the_results": {"notes": ["The gradients are for atoms at rest. Vzz is the tensor's principal value of largest size. A coupling is the size of eQVzz/h, for the isotope's tabulated quadrupole moment Q (Stone, IAEA, INDC(NDS)-0833, 2021, and for Bi arXiv:2503.19488). A site's number counts its element's sites in the structure's order.", "In 10²¹ V/m², Vzz comes out as −0.37 (asymmetry 0.12) at Yb. That isn't given as a value, since the f shell may be partly filled, and this calculation can't be relied on for which of its orbitals are filled.", "By Löwdin's projections in the DFT code, Bi1's p orbital along the axis of Vzz holds 1.05 electrons, and the two across it 1.25 each on average; Bi2's p orbital along the axis of Vzz holds 1.04 electrons, and the two across it 1.23 each on average; Bi3's p orbital along the axis of Vzz holds 0.92 electrons, and the two across it 1.15 each on average. These counts move charge from anions to cations, so they compare only between sites with like neighbours, and to about 0.03 electron. In our tests such counts followed large changes of a gradient, but not always those of about 10%.", "At Eu and Hg, a coarser mesh of k-points may change the gradient by up to a quarter, or by 0.04 × 10²¹ V/m² where it is small.", "The remaining notes are on the crystal's structure and ground state.", "r²SCAN puts europium's and ytterbium's filled 4f states too high, which often closes a gap. In that functional the crystal's electrons nearly fill whole bands, so the real one may well be a semiconductor.", "Spin–orbit coupling takes the ground state's density of states at the Fermi level from 0.45 to 0.59 per eV per atom.", "r²SCAN+rVV10 can choose the wrong magnetic order in a metal."]}, "run_times": {"this_property": ["r²SCAN+rVV10 single point with electric field gradients (16 atoms, 525 k-points, spin-polarised): 3.5 min on 16 vCPUs (Intel Xeon).", "r²SCAN+rVV10 single point with electric field gradients on a coarser k-mesh as a check, 3 runs (16 atoms, 240 k-points, spin-polarised): 2.0 to 5.7 min each on 16 vCPUs (Intel Xeon), summing to 12 min.", "r²SCAN+rVV10 search for the lowest filling of the orbitals with electric field gradients on a coarser k-mesh as a check (16 atoms, 240 k-points, spin-polarised): 4.7 min on 16 vCPUs (Intel Xeon).", "r²SCAN+rVV10 single point (16 atoms, 288 k-points, spin-polarised): 4.8 min on 16 vCPUs (Intel Xeon).", "Together these used 6.6 vCPU-hours."]}}